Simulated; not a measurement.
{"formula": "Rb2Pu2HfS6", "space_group": "C2/m", "property": "orbital make-up of the electronic states", "method": {"name": "r²SCAN+rVV10, with Löwdin's projections of the states", "program": "our DFT code", "known_error": "In our tests on 61 crystals, our DFT code and VASP agreed within 0.05 eV on a centre and 1 point on a share nine times in ten, but another choice of orbitals often changes a share by 10 to 60% of itself, and typically moves a centre by 0.1 eV, or by 0.3 for an early metal's d and 0.7 for a metal's p."}, "notes": ["Our DFT code projects the states on free atoms' orbitals, made orthogonal by Löwdin's method, and our own script averages over energy, so counts and shares are approximate.", "A shell's centre is the mean energy of the middle 80% of its filled states, over all its element's atoms, and its marks are the means around their 10% and 90% points. Its count includes its share of the bonds, so a formally empty shell has one too.", "Energies are from the valence-band top, and states are counted down to −12 eV, or −17 for Rb 4p, Pu 6d, Hf 5d and S 3p. A shell may have gaps between its marks, so its centre is a mean and needn't be a level. Weight in a distant band can pull a mark far out, and the centre too.", "In reality the 5f states of Pu are much changed by spin–orbit coupling and by correlation, which are left out, so their figures are only a rough guide.", "The shares of the highest filled and the lowest empty state are means over any states that are degenerate with them. Those within 0.3 eV can differ, since a flatter band nearby can outweigh that state.", "The rest of the states lies in shells that aren't named, such as most elements' outer s, or in no orbital, as between the atoms. Most metals' empty p shells aren't projected on, so their neighbours' counts and shares take in part of that weight.", "The d shell of Pu is wide enough to take in part of the neighbours' states, so its weight in the filled states can be too high.", "These states are calculated without spin–orbit coupling, which would split Hf 5d and Rb 4p.", "The remaining notes are on the crystal's structure and ground state.", "A partly filled 5f shell has several states in r²SCAN, and a calculation can end in one that is up to 0.1 eV per atom above the lowest, with another gap and another ranking of the magnetic orders.", "r²SCAN puts the filled 5f levels of plutonium too high and the empty ones too low, so the real gap may be much wider than r²SCAN's.", "With spin–orbit coupling a gap in r²SCAN+rVV10 is usually too narrow, so it needn't be nearer the real one than the gap without.", "r²SCAN+rVV10 can choose the wrong magnetic order, or give one to a crystal that really has none."], "caution": "The crystal's structure or ground state is in some doubt; see the notes after the results.", "values": {"filled_shells": {"Rb 4p": {"electrons_per_atom": 6.0, "centre_eV": -11.44, "lower_mark_eV": -11.9, "upper_mark_eV": -11.3}, "Pu 6d": {"electrons_per_atom": 2.0, "centre_eV": null, "lower_mark_eV": null, "upper_mark_eV": -2.3}, "Pu 5f": {"electrons_per_atom": 5.3, "centre_eV": -0.6, "lower_mark_eV": -2.1, "upper_mark_eV": 0.0}, "Hf 5d": {"electrons_per_atom": 2.5, "centre_eV": null, "lower_mark_eV": null, "upper_mark_eV": -2.5}, "S 3p": {"electrons_per_atom": 4.7, "centre_eV": -2.91, "lower_mark_eV": -4.2, "upper_mark_eV": -1.8}}, "shares_within_0.3_eV_of_the_valence_band_top_percent": {"Pu 5f": 92, "S 3p": 6, "Hf 5d": 1, "Pu 6d": 1, "the rest": 1}, "shares_within_0.3_eV_of_the_conduction_band_bottom_percent": {"Pu 5f": 86, "S 3p": 6, "Hf 5d": 4, "Pu 6d": 2, "the rest": 2}, "shares_of_the_highest_filled_state_percent": {"Pu 5f": 98, "S 3p": 1}, "shares_of_the_lowest_empty_state_percent": {"Pu 5f": 92, "Pu 6d": 3, "S 3p": 2, "Hf 5d": 2, "the rest": 1}}, "structure": {"cell": {"a": 6.961, "b": 11.83, "c": 8.056, "beta": 107.03}, "sites": [["Rb", "4g", 0, 0.1715, 0], ["Pu", "4h", 0, 0.3339, 0.5], ["Hf", "2c", 0, 0, 0.5], ["S", "4i", 0.2422, 0, 0.3132], ["S", "8j", 0.2196, 0.155, 0.6877]], "relaxed_in": "r²SCAN+rVV10", "starting_structure": "a calculated one from the Alexandria database"}, "ground_state": {"method": "r²SCAN+rVV10", "program": "our DFT code", "energy_above_hull_meV_per_atom": 10, "magnetic_order": "antiferromagnetic"}, "notes_on_the_results": {"notes": ["Part of Pu 6d lies far down, among the s bands, which pull its lower mark down to −12.8 eV, and can pull its centre too, which comes out at −5.22 eV, so neither is given as a value.", "Part of Hf 5d lies far down, among the s bands, which pull its lower mark down to −11.4 eV, and can pull its centre too, which comes out at −4.20 eV, so neither is given as a value.", "The highest energy at which Rb 4p holds most of the states is −11.08 eV, and the next band begins 6.15 eV above that.", "The remaining notes are on the crystal's structure and ground state.", "The ground state's moments on plutonium are the spins alone, without the orbital moments that spin–orbit coupling brings. The real moments on plutonium, and their order, may be quite different, or they may vanish.", "In its magnetic order, a distortion strains the crystal by up to 0.3%, which is averaged out in the structure that is given."]}, "run_times": {"this_property": ["Our DFT code, r²SCAN+rVV10 single point with density of states (22 atoms, 60 k-points, 320-point k-mesh for the density of states, spin-polarised): 14 min on 16 vCPUs (Intel Xeon)."]}}